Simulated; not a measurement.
{"formula": "Ba2RuO2Se2", "space_group": "C2/m", "property": "lattice thermal conductivity", "of": {"temperature_K": 300}, "method": {"name": "the phonons' Boltzmann equation with three-phonon, four-phonon and isotope scattering but none by spins, and wave-like tunnelling between branches, on forces from r²SCAN", "program": "The DFT code, phono3py 4.13 and FourPhonon 1.3, with our own scripts for the force constants", "known_error": "In our test of r²SCAN near 300 K on 44 crystals that are bonded in three dimensions, it lay typically 13% above single crystals' measured values and 50% above polycrystals', and one in ten was off by a factor of 2. None of those was a metal or a magnet, or held hydrogen."}, "notes": ["The crystal is taken as perfectly ordered, and any mixing of its elements on one kind of site, as in a solid solution, would usually lower the conductivity, and greatly if their masses differ widely.", "The conductivity is a mean over directions, for the perfect lattice as it is at 0 K, whether or not that survives to this temperature.", "The force constants were fitted to the forces in 100 randomly displaced supercells, with Born charges found by perturbation theory with PBEsol+U, on the crystal as relaxed in that, with a U of 3.5 eV on Ru.", "The strongest bonds set the cubic forces' share, which says little of a loosely held atom.", "The carriers' medians are weighted by the heat that each mode carries, and that of the free path needn't be the product of the other two. These medians follow whichever modes still carry the heat, so more scattering can raise them.", "The carriers' speed along a direction is only its part that way, and the figures that name no direction are of the mean.", "Branches are counted from the lowest at each wavevector.", "The phonons' mesh has 1,530 wavevectors, and a listed mode's share of the heat is that of all its equivalent wavevectors together. The modes nearest Γ also stand for the longer waves that the mesh misses, so their shares, and those of the lowest frequencies, depend on the mesh.", "Tunnelling between branches is in the conductivity, and is left out of the shares of the heat and of the medians.", "The heat capacity and the diffusivity too are the vibrations' alone.", "Wavevectors q are in the reciprocal axes of the conventional cell.", "The remaining notes are on the crystal's structure and ground state.", "r²SCAN can choose the wrong magnetic order, or give one to a crystal that really has none."], "caution": "Some of these results are doubtful; see the notes after them.", "structure": {"cell": {"a": 12.358, "b": 4.033, "c": 7.229, "beta": 120.27}, "sites": [["Ba", "4i", 0.19, 0, 0.727], ["Ru", "2a", 0, 0, 0], ["O", "4i", 0.1737, 0, 0.0769], ["Se", "4i", 0.46, 0, 0.7372]], "relaxed_in": "r²SCAN", "starting_structure": "a calculated one from the Alexandria database"}, "values": {"conductivity_W_per_m_K": 4.4, "conductivity_by_axis_W_per_m_K": {"a": 5.2, "b": 5.7, "c": 3.0}, "principal_conductivities_W_per_m_K": [2.5, 5.2, 5.7], "isotopically_pure_conductivity_W_per_m_K": 4.5, "conductivity_in_100_nm_grains_W_per_m_K": 3.1, "conductivity_by_axis_within_one_100_nm_grain_W_per_m_K": {"a": 3.6, "b": 4.4, "c": 1.8}, "frequency_below_which_heat_is_carried_in_100_nm_grains_cm-1": {"50%": 63, "90%": 325}, "percent_of_heat_by_the_lowest_three_branches_in_100_nm_grains": 61, "lattice_thermal_diffusivity_mm2_per_s": 2.6, "isochoric_heat_capacity_MJ_per_m3_K": 1.68, "heat_carriers": {"median_free_path_nm": 24, "median_speed_km_per_s": 2.0, "median_lifetime_ps": 12, "percent_of_heat_capacity_that_carries_half_the_heat": 2.2}, "heat_carriers_along_the_best_direction": {"median_speed_km_per_s": 1.4, "median_lifetime_ps": 8.9, "percent_of_heat_capacity_that_carries_half_the_heat": 3.2}, "heat_carriers_along_the_worst_direction": {"median_speed_km_per_s": 1.4, "median_lifetime_ps": 35, "percent_of_heat_capacity_that_carries_half_the_heat": 0.17}, "frequency_below_which_heat_is_carried_cm-1": {"50%": 50, "90%": 141}, "percent_of_heat_by_frequency_cm-1": {"0 to 50": 50, "50 to 100": 30, "100 to 150": 10, "150 to 200": 2, "200 to 250": 0, "250 to 300": 0, "300 to 350": 3, "over 350": 5}, "percent_of_heat_by_branch": {"1": 20, "2": 27, "3": 24, "4": 3, "5": 3, "6": 3, "7 to 21": 19}, "modes_that_carry_the_most_heat": [{"branch": 2, "at": "q = (0, 0, 1/9)", "equivalent_wavevectors": 2, "frequency_cm-1": 12, "speed_km_per_s": 2.0, "lifetime_ps": 710, "percent_of_heat": 4.7}, {"branch": 3, "at": "q = (1/5, 0, 0)", "equivalent_wavevectors": 2, "frequency_cm-1": 27, "speed_km_per_s": 4.3, "lifetime_ps": 78, "percent_of_heat": 2.3}, {"branch": 3, "at": "q = (1/5, 0, −1/9)", "equivalent_wavevectors": 2, "frequency_cm-1": 26, "speed_km_per_s": 4.3, "lifetime_ps": 69, "percent_of_heat": 2.0}, {"branch": 3, "at": "q = (1/5, 1/17, −1/9)", "equivalent_wavevectors": 4, "frequency_cm-1": 32, "speed_km_per_s": 4.0, "lifetime_ps": 40, "percent_of_heat": 1.6}, {"branch": 3, "at": "q = (0, 1/17, 0)", "equivalent_wavevectors": 2, "frequency_cm-1": 21, "speed_km_per_s": 4.2, "lifetime_ps": 65, "percent_of_heat": 1.5}, {"branch": 2, "at": "q = (0, 1/17, 1/9)", "equivalent_wavevectors": 4, "frequency_cm-1": 17, "speed_km_per_s": 2.1, "lifetime_ps": 120, "percent_of_heat": 1.5}, {"branch": 3, "at": "q = (1/5, 1/17, 0)", "equivalent_wavevectors": 4, "frequency_cm-1": 33, "speed_km_per_s": 4.1, "lifetime_ps": 29, "percent_of_heat": 1.2}, {"branch": 1, "at": "q = (0, 1/17, 1/9)", "equivalent_wavevectors": 4, "frequency_cm-1": 14, "speed_km_per_s": 1.9, "lifetime_ps": 130, "percent_of_heat": 1.1}], "heat_capacity_weighted_anharmonic_linewidth_percent_of_frequency": 1.5, "cubic_forces_at_classical_thermal_displacements_percent_of_harmonic": 21, "four_phonon_percent_of_heat_carrying_phonons_scattering": 7, "tunnelling_percent_of_conductivity": 2}, "ground_state": {"method": "r²SCAN", "program": "dft", "energy_above_hull_meV_per_atom": 57, "magnetic_order": "antiferromagnetic"}, "notes_on_the_results": {"notes": ["The direction of the lowest principal value lies 4° from the normal to a and b.", "The forces are those of the antiferromagnetic state that was calculated, at 0 K. Its spins then have less symmetry than the crystal, so the fit averages the force constants over their domains, and misses the harmonic forces by 1.4%. Heat that the spins carry is left out, and so is their scattering of phonons. That scattering would lower the lattice's part, above all where the spins are disordered. In our test at 300 K, MnF₂, MnO and MnTe, and NiO and Fe₂O₃ with a U, came out at 0.7 to 1.4 times their measured conductivities, but Cr₂O₃ at 3.4 times.", "The conductivity would be 8% higher without four-phonon scattering, and 3% lower in the relaxation-time approximation.", "Our own correction for the longest sound waves, which phono3py's mesh samples poorly, gives 10% of the conductivity.", "The grains' walls are taken to scatter every phonon. The conductivity in grains includes 0.09 W/(m K) of tunnelling, which was calculated again with the walls' scattering added to the modes' widths. The values by axis within one grain include tunnelling.", "By the fitted force constants, the lowest optical mode at Γ is 81 cm⁻¹, moving the atoms mostly along b, with 98% of its kinetic energy on Ba; and the lowest mode of the waves that double the cell, at q = (0, 0, 1/2), is 37 cm⁻¹, moving the atoms mostly along b, with 53% of its kinetic energy on Ba, 23% on Se and 19% on Ru. Under 40 cm⁻¹ the fit can be off by tens of cm⁻¹, and can hide a weak instability. A mode can be low because its atoms are heavy, so these shares needn't show which atom is held most loosely.", "A separate calculation of its harmonic spectrum, by frozen waves, found no imaginary mode at its own wavevectors.", "The remaining notes are on the crystal's structure and ground state.", "Without a U, the gap in r²SCAN of a compound with moments on an open d shell can be several times too narrow.", "The ground state leaves out spin–orbit coupling, which is strong on Ru, and can change or remove the moments, and with them the order and any gap."]}, "run_times": {"this_property": ["Drawing of randomly displaced supercells: 1 s on 4 vCPUs (AMD EPYC).", "r²SCAN single point, 104 runs (spin-polarised): from 7 s (42 atoms, 6 k-points) to 2.3 min (70 atoms, 2×2×2 k-mesh) on 16 vCPUs, summing to 56 min.", "PBEsol+U single point, 4 runs (14 atoms, spin-polarised): from 10 s (3×3×3 k-mesh, light settings) to 19 s (36 k-points) on 4 vCPUs (Intel Xeon), summing to 58 s.", "PBEsol+U single point (14 atoms, 150 k-points, spin-polarised): 16 s on 16 vCPUs (Intel Xeon).", "PBEsol+U search for the lowest filling of the orbitals, 2 runs (14 atoms, 12 k-points, spin-polarised, light settings): 9 to 17 s each on 4 vCPUs (Intel Xeon).", "PBEsol+U relaxation (14 atoms, 36 k-points, spin-polarised, 6 steps): 26 s on 16 vCPUs (Intel Xeon).", "PBEsol+U single point with band energies, 3 runs (14 atoms, 150 k-points, spin-polarised): from 14 s (bands at 59 k-points) to 21 s (bands at 249 k-points) on 16 vCPUs, summing to 53 s.", "PBEsol+U DFPT permittivity and Born charges with their ground state (14 atoms, 80 k-points, further k-points of its own for the field's response, spin-polarised): 2.4 min on 16 vCPUs (Intel Xeon).", "phono3py and FourPhonon, phonon Boltzmann transport with three-phonon scattering and randomly sampled four-phonon processes, after a fit of force constants to given forces (7 atoms, 1,530 three-phonon q-points): 4.5 min on 16 vCPUs (AMD EPYC).", "Together these used 17 vCPU-hours."]}}